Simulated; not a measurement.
{"formula": "Eu(CH3ON)2(HCO2)3", "space_group": "C2", "property": "effective masses", "method": {"name": "r²SCAN without spin–orbit coupling or phonons, as the bare bands' conductivity masses, averaged over each edge's carriers at 300 K", "program": "The DFT code and BoltzTraP2 26.3.1"}, "notes": ["A carrier's mass is the harmonic mean over directions.", "The distance to the next band is the least at one k-point, among the states within 0.1 eV of the edge.", "A density-of-states mass is that of one band with both spins which would hold as many carriers.", "Spin–orbit coupling on its heavy atoms can change the masses markedly.", "The moments are held in their order, which a real crystal may have lost at 300 K. Another order, even of nearly the same energy, can halve or double a heavy mass.", "Values are capped at 50 mₑ. A heavier mass is only rough, and the interpolation's noise can make it far too light.", "Coordinates of k are in the reciprocal axes of the conventional cell.", "The remaining notes are on the crystal's structure and ground state.", "r²SCAN puts Eu's filled 4f levels too high, which narrows the gap of a compound of divalent Eu or closes it, and its volume can be 5% too small. It also binds trivalent Eu too weakly, by about 0.6 eV for each Eu atom beyond its usual error, in our test against measurement.", "Beside the open 4f shell of trivalent Ce, Eu or Yb, the gap in r²SCAN usually opens at the 4f levels, and was 4 to 8 times too narrow in our tests on five oxides.", "r²SCAN can choose the wrong magnetic order, or give one to a crystal that really has none."], "caution": "Some of these results are doubtful; see the notes after them.", "values": {"electron_mass_mₑ": 25, "electron_masses_by_direction_mₑ": {"at 3° from a": 12, "along b": 34, "at 3° from the normal to the ab plane": "over 50"}, "electron_density_of_states_mass_mₑ": 10, "effective_density_of_conduction_states_at_300_K_per_cm3": 7.9e+20, "conduction_bottom_at": "zone-boundary point k = (1, 0, 0)", "distance_to_the_next_conduction_band_of_its_spin_eV": 4.41, "distance_to_the_conduction_bottom_of_the_other_spin_eV": 3.87, "hole_mass_mₑ": 10, "hole_masses_by_direction_mₑ": {"at 23° from the normal to the ab plane": 4.8, "along b": 23, "along [10−1]": 28}, "hole_density_of_states_mass_mₑ": 8.0, "effective_density_of_valence_states_at_300_K_per_cm3": 5.6e+20, "valence_top_at": "zone-boundary point k = (1, 0, −0.5)", "distance_to_the_next_valence_band_of_its_spin_eV": 0.01, "distance_to_the_valence_top_of_the_other_spin_eV": 0.2}, "structure": {"cell": {"a": 11.521, "b": 7.176, "c": 6.582, "beta": 108.89}, "sites": [["N", "4c", 0.1499, 0, 0.9699], ["H", "2a", 0, 0.5902, 0], ["H", "4c", 0.0132, 0.9682, 0.6871], ["H", "4c", 0.123, 0.1345, 0.9692], ["H", "4c", 0.1941, 0.1663, 0.3824], ["H", "4c", 0.2172, 0.9455, 0.0975], ["Eu", "2b", 0, 0.5179, 0.5], ["C", "2a", 0, 0.4378, 0], ["C", "4c", 0.0892, 0.8959, 0.8057], ["C", "4c", 0.2435, 0.2309, 0.5386], ["O", "4c", 0.0052, 0.3554, 0.8338], ["O", "4c", 0.1129, 0.7297, 0.7813], ["O", "4c", 0.1453, 0.6953, 0.3754], ["O", "4c", 0.182, 0.3367, 0.6182]], "relaxed_in": "r²SCAN", "starting_structure": "a measured one from the Crystallography Open Database"}, "ground_state": {"method": "r²SCAN", "program": "dft", "energy_above_hull_meV_per_atom": 128, "magnetic_order": "ferromagnetic", "kind_of_order_is_decided_in_this_method": false}, "notes_on_the_results": {"notes": ["Electrons, whose edge lies at the zone-boundary point k = (1, 0, 0): 11.7 mₑ at 3° from a, 34.5 along b and 160 at 3° from the normal to the ab plane, with a harmonic mean of 24.8. Their density-of-states mass, that of one band with both spins which would hold as many carriers as all their valleys do, is 9.96 mₑ. At the edge's own wavevector, the next band of its spin lies 4.45 eV higher. Among the states within 0.1 eV of the edge, that vertical distance falls to about 4.41 eV. The other spin's edge lies about 3.87 eV higher.", "The gap of these bands, 0.63 eV, is well under HSE06's, 3.16, so their edges may be other states than the real ones, or have other shapes.", "The remaining notes are on the crystal's structure and ground state.", "Its Eu has a moment of about 6 μB, which marks it as trivalent, or nearly so. The real trivalent ion has no moment in its ground state, since its orbital moment, which is left out here, cancels its spin. r²SCAN also puts its one empty majority-spin 4f level at or just above the Fermi level, which closes any real gap or makes it far too narrow.", "The magnetic order is undecided, since the lowest states are too close to rank with confidence.", "The gap depends on the order: in r²SCAN and on the same k-points, another state, with opposed spins and no net moment, has a gap that is 0.06 eV wider."], "on_the_method": {"known_error": "We have no test on magnets or on bands as narrow as its electrons' and holes', whose masses depend strongly on the functional, and whose real carriers often hop as small polarons."}}, "run_times": {"this_property": ["r²SCAN single point with band energies, 5 runs (25 atoms, 160 k-points, spin-polarised): from 23 s (bands at 9 k-points) to 87 s (bands at 320 k-points) on 16 vCPUs (AMD EPYC), summing to 4.8 min.", "BoltzTraP2, band interpolation and Boltzmann transport (25 atoms, 9 bands, 336 irreducible k-points): 8 s on 4 vCPUs (AMD EPYC).", "Together these used 78 vCPU-minutes."]}}